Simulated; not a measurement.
{"formula": "SrBiCoRuO6", "space_group": "Pc", "property": "magnetic ordering temperature, exchange couplings and magnons", "method": {"name": "r²SCAN+U (U = 2.3 eV on Co) fit to collinear orders' energies, with a classical Monte Carlo", "program": "The DFT code and UppASD 6.0.2", "known_error": "On oxides and fluorides with a U it was mostly too low, and came within a quarter of the measured ordering temperature for 7 of 9 in our first test but only 1 of 11 in a second, where it gave 0.1 to 2 times the measured one, and it was far too high for a ferromagnetic iodide."}, "notes": ["The couplings are from the energies of collinear orders, with the relaxed crystal held. 24 runs were made, in cells of up to 40 atoms. The k-meshes have 24 to 36 points.", "The magnons are from linear spin-wave theory without anisotropy.", "The Curie–Weiss temperature is much rougher than an ordering temperature, and can have the wrong sign where couplings compete.", "A coupling's neighbours are the number of such pairs that an atom of its first site has, on average.", "With the same couplings, quantum spins S would have mean-field and Curie–Weiss temperatures (S + 1)/S times as large as these classical ones.", "With a U the couplings and magnons may still be too strong. Classical spins order too low, which can hide that in the temperature.", "The values leave out spin–orbit coupling.", "The remaining notes are on the crystal's structure and ground state.", "The magnetic orders were compared without spin–orbit coupling, which is strong on Ru, and can change which is lowest.", "r²SCAN+U can choose the wrong magnetic order, or give one to a crystal that really has none."], "caution": "Some of these results are doubtful; see the notes after them.", "structure": {"cell": {"a": 5.488, "b": 5.705, "c": 9.631, "beta": 124.61}, "sites": [["Sr", "2a", 0, 0.2108, 0], ["Bi", "2a", 0.4824, 0.3166, 0.4763], ["Co", "2a", 0.2569, 0.2424, 0.7479], ["Ru", "2a", 0.7648, 0.2426, 0.2545], ["O", "2a", 0.0512, 0.4414, 0.2407], ["O", "2a", 0.0944, 0.2307, 0.4972], ["O", "2a", 0.4685, 0.2843, 0.0123], ["O", "2a", 0.5127, 0.0542, 0.2928], ["O", "2a", 0.598, 0.4825, 0.7965], ["O", "2a", 0.9224, 0.0306, 0.7154]], "relaxed_in": "r²SCAN+U (U = 2.3 eV on Co)", "starting_structure": "a calculated one from the Alexandria database"}, "values": {"neel_temperature_K": 79, "mean_field_temperature_K": 128, "curie_weiss_temperature_K": -82, "model_keeps_the_order": true, "magnon_bandwidth_meV": 35, "fastest_magnon_speed_km_per_s": 8.6, "slowest_magnon_speed_km_per_s": 4.7, "mean_spins_with_what_they_induce_μB": {"Co": 3.0, "Ru": 3.0}, "chief_couplings": [{"pair": "Co–Ru", "distance_Å": 3.9, "neighbours": 1, "spins": "opposed", "J_meV": -9.2}, {"pair": "Co–Ru", "distance_Å": 3.9, "neighbours": 1, "spins": "opposed", "J_meV": -9.0}, {"pair": "Co–Ru", "distance_Å": 3.9, "neighbours": 1, "spins": "parallel", "J_meV": 5.1}, {"pair": "Co–Ru", "distance_Å": 4.02, "neighbours": 1, "spins": "parallel", "J_meV": 5.6}, {"pair": "Co–Ru", "distance_Å": 4.02, "neighbours": 1, "spins": "parallel", "J_meV": 2.9}, {"pair": "Co–Co", "distance_Å": 5.49, "neighbours": 2, "spins": "opposed", "J_meV": -4.4}, {"pair": "Co–Co", "distance_Å": 5.56, "neighbours": 2, "spins": "parallel", "J_meV": -2.0}, {"pair": "Ru–Ru", "distance_Å": 5.56, "neighbours": 2, "spins": "opposed", "J_meV": -4.3}, {"pair": "Ru–Ru", "distance_Å": 5.56, "neighbours": 2, "spins": "parallel", "J_meV": -4.0}, {"pair": "Ru–Ru", "distance_Å": 5.64, "neighbours": 2, "spins": "parallel", "J_meV": -1.8}]}, "ground_state": {"method": "r²SCAN+U", "program": "dft", "energy_above_hull_meV_per_atom": 7, "magnetic_order": "antiferromagnetic"}, "notes_on_the_results": {"notes": ["They are fitted to E = −Σ J e·e over pairs of unit vectors, so a positive J favours parallel spins. There are 16 couplings, out to 5.7 Å, which take in those of longer bonds. Of the couplings, 6 are too small to tell from none, and taken as none. The fit misses the energies by 1.6 meV per spin, where those energies span 32 meV per spin. So large a misfit could hide weak couplings that matter, so the results are rough.", "All of one atom's couplings add up to: Co +36.7, Ru +28.9 meV. In such a sum each counts as positive where it favours this order. In the model, parallel spins lie 27 meV per spin above this order, with the structure held.", "In the model this order is stable against every small turn, so no spiral, canting or other order lies lower.", "The remaining notes are on the crystal's structure and ground state.", "The crystal has moments on Ru, which has no U, and in our tests on such compounds the gap in r²SCAN+U was typically a third of HSE06's."]}, "run_times": {"this_property": ["r²SCAN+U single point, 22 runs (spin-polarised): from 16 s (20 atoms, 36 k-points) to 76 s (40 atoms, 24 k-points) on 16 vCPUs, summing to 16 min.", "r²SCAN+U single point, 2 runs (20 atoms, 36 k-points, spin-polarised): 75 to 77 s each on 4 vCPUs (Intel Xeon).", "UppASD, classical Heisenberg Monte Carlo temperature scan with the model's ground state and spin waves (8 spins and 40 couplings per cell, supercells of some thousands of spins): 26 s on 16 vCPUs (AMD EPYC).", "Together these used 4.6 vCPU-hours."]}}